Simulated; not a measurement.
{"formula": "GeF2", "space_group": "C2/c", "property": "spin–orbit splittings at the band edges", "method": {"name": "r²SCAN with spin–orbit coupling", "program": "dft", "known_error": "In our tests on 11 semiconductors with no atom heavier than tellurium, r²SCAN's split-off energies were typically 5% under the measured ones (in Carrier and Wei, arXiv:cond-mat/0403409), while its gaps are usually too narrow, and its spin splittings have had only one test against measurement (Sakano et al., arXiv:1205.3005)."}, "notes": ["The bands, and so the gap, were made self-consistent with spin–orbit coupling, with no atom moved.", "The crystal has an inversion, which with time reversal keeps every level twofold, so no band's spins are split.", "Coordinates of k are in the reciprocal axes of the conventional cell.", "The remaining notes are on the crystal's structure and ground state.", "The gap of a halide in r²SCAN+rVV10 is typically 25 to 35% too narrow, by our tests."], "caution": "The crystal's structure or ground state is in some doubt; see the notes after the results.", "values": {"r²SCAN_gap_without_the_coupling_eV": 4.23, "r²SCAN_gap_with_the_coupling_eV": 4.23, "valence_top_at": "Γ", "conduction_bottom_at": "zone-boundary point k = (1, 0, 0)", "valence_spin_splitting_meV": 0, "valence_spin_splitting_coefficient_α_eV_Å": 0, "conduction_spin_splitting_meV": 0, "conduction_spin_splitting_coefficient_α_eV_Å": 0}, "structure": {"cell": {"a": 7.547, "b": 4.712, "c": 5.203, "beta": 96.57}, "sites": [["Ge", "4e", 0, 0.2125, 0.25], ["F", "8f", 0.1427, 0.0707, 0.624]], "relaxed_in": "r²SCAN+rVV10", "starting_structure": "a calculated one from the Alexandria database"}, "ground_state": {"method": "r²SCAN+rVV10", "program": "dft", "energy_above_hull_meV_per_atom": 39, "magnetic_order": "none"}, "notes_on_the_results": {"notes": ["Without the coupling, neither edge is a threefold level that lies clear of the other bands, so no split-off energy is given.", "The remaining notes are on the crystal's structure and ground state.", "Another structure of this formula, a measured one (COD 1528938) in space group P2_12_12_1, lies 18 meV per atom below the crystal."]}, "run_times": {"this_property": ["r²SCAN single point, 2 runs (6 atoms): 4 s (100 k-points) and 8 s (384 k-points) on 4 vCPUs (AMD EPYC).", "r²SCAN single point with band energies, 2 runs (6 atoms, 100 k-points): 6 s (bands at 22 k-points) and 9 s (bands at 194 k-points) on 4 vCPUs (AMD EPYC).", "r²SCAN+SOC single point with band energies (6 atoms, 100 k-points, with a search for the band edges over many further k-points): 6 s on 16 vCPUs (AMD EPYC).", "Together these used 3.4 vCPU-minutes."]}}